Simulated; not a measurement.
{"formula": "ScCo3B2", "space_group": "P6/mmm", "property": "Bader charges", "method": {"name": "r²SCAN, with Bader's analysis of the density", "program": "our DFT code", "known_error": "In our tests on over 100 crystals, our DFT code's and VASP's mean charges of an element differed by 0.01 e in the median, and by about 0.3 e at most, in perchlorates, where our DFT code's match a calculation with all the electrons."}, "notes": ["A Bader charge is not an oxidation state: in a salt it's usually smaller, and in an alloy it also counts how the atoms share the space.", "Our own script averages the atoms' charges, and gives any maximum of the density on a bond between two like atoms of a non-metal or metalloid to those atoms.", "Electrons between the atoms, as in an electride, count as an atom's unless the density has a maximum there.", "The remaining notes are on the crystal's structure and ground state.", "r²SCAN puts the magnetic metals Cr, Fe and Co too low in energy beside many of their compounds, so one that has been made can seem unstable, most of all where that element is among its competing phases.", "r²SCAN can give a metal moments that are too large, or that the real one lacks, and can choose the wrong order."], "values": {"mean_charges_e": {"Sc": 1.61, "Co": -0.25, "B": -0.43}, "mean_basin_volumes_Å3": {"Sc": 10.1, "Co": 11.4, "B": 8.1}}, "structure": {"cell": {"a": 4.917, "c": 2.892}, "sites": [["Sc", "1a", 0, 0, 0], ["Co", "3g", 0.5, 0, 0.5], ["B", "2c", "1/3", "2/3", 0]], "relaxed_in": "r²SCAN", "starting_structure": "a measured one from the Crystallography Open Database"}, "ground_state": {"method": "r²SCAN", "program": "our DFT code", "energy_above_hull_meV_per_atom": 7, "magnetic_order": "antiferromagnetic"}, "run_times": {"this_property": ["Our DFT code, r²SCAN single point with Bader charges (12 atoms, 850 k-points, spin-polarised): 25 s on 16 vCPUs (AMD EPYC)."]}}